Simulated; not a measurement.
{"fragment": "SiHC(CH3)(NCH3)2", "formula": "SiC4H10N2", "face": "Ir(111)", "about": "Part of a network of reactions for the thermal atomic layer deposition of Ir on itself. The slab was cut from the crystal at rev-vdW-DF2's lattice (a = 3.859 Å), and is 11.1 Å thick, with its lowest 67% of atoms held. In rev-vdW-DF2's tests of this slab with Cl, CO and an adatom, a finer k-mesh than the energies' moved an energy of adsorption by up to 0.02 eV (1.0%), a wider cell (where the site was the same) by 0.05 eV (2.3%), and more held layers by 0.06 eV (2.9%), where the percentages are of those energies' mean size.", "method": "Plane-wave PAW DFT. rev-vdW-DF2 made the structures and vibrations, from starts that learned potentials proposed, and r²SCAN+rVV10, optB88-vdW and RPBE are single points on those structures. optB88-vdW is close kin to rev-vdW-DF2, so their agreement shows little, and RPBE has no dispersion, so it binds large fragments too weakly. A star marks what is adsorbed. Each fragment is alone in its cell on a clean face, where a film that grows is crowded and rough. Energies are electronic, with no zero-point energy unless they say so. The slab is Ir96, with its lowest 64 atoms held, in a cell of 1.03 nm² by 30 Å, with a dipole correction. Its k-mesh is 2×2 shifted for structures and 3×3 shifted for energies, which are extrapolated from a Gaussian smearing of 0.2 eV. Each energy had a search for lower electronic states. rev-vdW-DF2's also tested for a magnet, and the other methods have spin only where it found one. Free molecules and solids were relaxed in rev-vdW-DF2 too, in cells and meshes of their own, and each method has one cutoff for them and the slab. Atoms count as bonded within 1.22 times the sum of their covalent radii plus 0.1 Å, and hollows of different stacking aren't told apart. Wavenumbers are with the slab held still, so by the reduced mass the stretch of a bond to one of its atoms is too low, by up to about half where that atom is much the lighter.", "search": "The learned potential PET-MAD relaxed 112 starts, which were made by docking it at random sites. It then tried 96 changes to the lowest. Another learned potential relaxed 144 more starts. DFT relaxed 1 of the proposed structures.", "known_errors": ["Against 9 binding energies of H, O and small molecules on Ru, Rh and Ir, derived from measurements, the mean absolute error was 0.33 eV (29% of the mean size) in rev-vdW-DF2, 0.49 (43%) in r²SCAN+rVV10, 0.33 (29%) in optB88-vdW and 0.29 (25%) in RPBE. In rev-vdW-DF2, all of them were too strong. RPBE's error is mostly that of NH₃ and two alkanes, which it binds too weakly or not at all. In rev-vdW-DF2, 7 differences between them of over 0.2 eV (0.61 on average) were 25% off, and 100% had the right sign. So rev-vdW-DF2 missed our pass mark (0.2 eV and 25%, with differences under 50% off and 85% right in sign). Trends between faces are barely tested. No measured case had a halogen, a precursor or a large ligand, or was on Mo or a compound.", "A random 75 early fragments were searched again, about three times as hard and from another seed. In rev-vdW-DF2 that found a state over 0.1 eV lower (3% of a mean formation energy) in 6 of them, by at most 0.8 eV. The larger ones among them had had about 50 to 65 starts on PET-MAD, where later ones have 112."], "first_starts_that_became_something_else_on_PET-MAD": {"SiHN(C(CH3)(NCH3))(CH3)*": 34, "SiN(C(CH3)(NCH3))(CH3)* + H*": 29, "Me-amd* + SiH*": 13, "[CH3][N]1[Si]2[N]([CH3])[C]12[CH3]* + H*": 8, "others": 21}, "outcome": "No minimum was found in which it stays whole. In rev-vdW-DF2 the lowest of its starts relaxed to Me-amd* + SiH*.", "run_times": ["a search for a fragment's poses with the learned potential PET-MAD (113 atoms): 1,172 s on 16 vCPUs (Intel Xeon).", "relaxations with a learned potential, and not DFT (113 atoms): 42 s on one shared H100.", "rev-vdW-DF2 relaxation of a slab, 2 runs (96 to 113 atoms): 58 to 525 s each on 16 vCPUs (AMD EPYC, Intel Xeon).", "rev-vdW-DF2 single point on a slab, with a search for lower electronic states, 2 runs (96 atoms): 37 to 456 s each on 16 vCPUs (AMD EPYC).", "r²SCAN+rVV10 single point on a slab, with a search for lower electronic states (96 atoms): 276 s on 16 vCPUs (AMD EPYC).", "optB88-vdW single point on a slab, with a search for lower electronic states (96 atoms): 70 s on 16 vCPUs (AMD EPYC).", "RPBE single point on a slab, with a search for lower electronic states (96 atoms): 52 s on 16 vCPUs (AMD EPYC)."]}